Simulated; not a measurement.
{"formula": "CsSi", "space_group": "I4_1/acd", "property": "effective masses", "method": {"name": "r²SCAN without spin–orbit coupling or phonons, as the bare bands' conductivity masses, averaged over each edge's carriers at 300 K", "program": "The DFT code and BoltzTraP2 26.3.1", "known_error": "In our tests against HSE06 with spin–orbit coupling, r²SCAN's mean masses were 8% off for the electrons of 12 semiconductors and 13% off for the holes of nine, which were mostly too light."}, "notes": ["A carrier's mass is the harmonic mean over directions.", "The distance to the next band is the least at one k-point, among the states within 0.1 eV of the edge.", "A density-of-states mass gives the effective density of states at 300 K, and can lie under the conductivity mass where a band isn't parabolic.", "Coordinates of k are in the reciprocal axes of the conventional cell.", "The remaining notes are on the crystal's structure and ground state.", "A real form can lie above another if it is made at high pressure or temperature. DFT can also misrank two forms, as r²SCAN puts rutile above anatase, and hcp Co above bcc.", "The gap in r²SCAN is typically 20 to 30% too narrow, by our tests."], "caution": "The crystal's structure or ground state is in some doubt; see the notes after the results.", "values": {"electron_mass_mₑ": 0.72, "electron_masses_by_direction_mₑ": {"in the ab plane": 0.79, "along c": 0.62}, "electron_density_of_states_mass_mₑ": 1.1, "effective_density_of_conduction_states_at_300_K_per_cm3": 3e+19, "conduction_bottom_at": "zone-boundary point k = (0, 0, 1)", "distance_to_the_next_conduction_band_eV": 0.0, "hole_mass_mₑ": 2.3, "hole_masses_by_direction_mₑ": {"in the ab plane": 1.9, "along c": 3.4}, "hole_density_of_states_mass_mₑ": 1.9, "effective_density_of_valence_states_at_300_K_per_cm3": 6.5e+19, "valence_top_at": "Γ", "distance_to_the_next_valence_band_eV": 0.0}, "structure": {"origin_choice": 2, "cell": {"a": 11.415, "c": 18.572}, "sites": [["Cs", "16e", 0.141, 0, 0.25], ["Cs", "16f", 0.1203, 0.3703, 0.125], ["Si", "32g", 0.0564, 0.1601, 0.4207]], "relaxed_in": "r²SCAN", "starting_structure": "a calculated one from the Materials Project"}, "ground_state": {"method": "r²SCAN", "program": "dft", "energy_above_hull_meV_per_atom": 13, "magnetic_order": "none"}, "notes_on_the_results": {"notes": ["Two bands meet at the conduction bottom, to within 5 meV.", "The remaining notes are on the crystal's structure and ground state.", "The crystal lies 13 meV per atom above another structure of this formula, a measured one (COD 8102923) in space group P-43n."]}, "run_times": {"this_property": ["r²SCAN single point with band energies, 6 runs (32 atoms, 2×2×2 k-mesh): from 11 s (bands at 12 k-points) to 4.2 min (bands at 320 k-points) on 16 vCPUs, summing to 11 min.", "r²SCAN single point with band energies (32 atoms, 2×2×2 k-mesh, bands at 1 k-point): 13 s on 4 vCPUs (AMD EPYC).", "BoltzTraP2, band interpolation and Boltzmann transport (32 atoms, 14 bands, 369 irreducible k-points): 6 s on 4 vCPUs (AMD EPYC).", "Together these used 3.0 vCPU-hours."]}}